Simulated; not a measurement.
{"formula": "PbSe", "space_group": "Fm-3m", "property": "the optical frequencies, with the atoms that move in each", "method": {"name": "lattice dynamics at Γ, starting from the crystal as relaxed in PBE0", "program": "our DFT code", "run_in": "PBE0", "as_run": ["Our DFT code calculated the vibrations at Γ by perturbation theory in PBE0, for the relaxed crystal."], "in_general": "The harmonic frequencies at the zone centre of the primitive cell are calculated in the ground state's own method and magnetic order, for a metal or an insulator. They leave out the longitudinal shift, anharmonicity and the rest of the zone, so they can't show that a crystal is stable. Against 15 or more crystals' measurements, r²SCAN's and HSE06's highest frequency was typically 2 or 3% off, more if soft. Our DFT code gives the force constants, or VASP the forces on displaced atoms, from which our own scripts take them. The scripts impose the crystal's symmetry and the acoustic sum rule, and find the modes."}, "notes": ["Our DFT code calculated the vibrations at Γ by perturbation theory in PBE0, for the relaxed crystal."], "structure": {"cell": {"a": 6.167}, "sites": [["Pb", "4a", 0, 0, 0], ["Se", "4b", 0.5, 0.5, 0.5]], "relaxed_in": "PBE0", "starting_structure": "a measured one from the Crystallography Open Database"}, "values": {"lowest_optical_vibration_at_Γ_in_cm⁻¹": 22, "highest_vibration_at_Γ_without_the_longitudinal_shift_in_cm⁻¹": 22}, "notes_on_the_results": {"notes": ["Optical vibrations at Γ in cm⁻¹: 22 (×3). Its kinetic energy is 72% Se and 28% Pb. In a polar crystal these are the transverse frequencies.", "Each element's frequency in cm⁻¹, if one of its atoms moved in every primitive cell, all in step, with the other atoms held, as a root mean square over sites and directions: Pb 12 and Se 19. The root mean square of all the frequencies at Γ, with the three acoustic ones as zero, is 16 cm⁻¹."]}, "run_times": {"this_calculation": ["Our DFT code, PBE0 DFPT Γ-point phonons with their ground state (2 atoms, 9×9×9 k-mesh): 55 s on 32 vCPUs (Intel Xeon)."]}}